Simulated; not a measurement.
{"formula": "Mg2PtAu4", "space_group": "I4/mmm", "property": "electric field gradients and quadrupole couplings", "method": {"name": "r²SCAN", "program": "dft", "known_error": "These runs use's own PAW data, which differ from the ground state's."}, "notes": ["The gradients are for atoms at rest. Vzz is the tensor's principal value of largest size. A coupling is the size of eQVzz/h, for the isotope's tabulated quadrupole moment Q (Stone, IAEA, INDC(NDS)-0833, 2021).", "Spin–orbit coupling is left out, which can move the gradients at and beside Pt and Au. In our tests it moved some heavy elements' by next to nothing, and Bi's in Bi₂Se₃ by over half.", "We haven't compared a gradient at Pt with measurement, so the known error doesn't cover it."], "caution": "Some of these results are doubtful; see the notes after them.", "values": {"sites": {"Mg": {"Vzz_1e21_V_per_m2": 1.99, "asymmetry": 0.84, "isotope": "25Mg", "quadrupole_coupling_size_MHz": 9.57, "highest_NQR_line_MHz": 2.6}, "Pt": {"Vzz_1e21_V_per_m2": -6.17, "asymmetry": 0.0}, "Au": {"Vzz_1e21_V_per_m2": -27.5, "asymmetry": 0.8, "Vzz_axis": "towards a neighbouring Pt", "isotope": "197Au", "quadrupole_coupling_size_MHz": 364, "highest_NQR_line_MHz": 201}}}, "structure": {"cell": {"a": 5.581, "c": 8.169}, "sites": [["Mg", "4c", 0, 0.5, 0], ["Pt", "2a", 0, 0, 0], ["Au", "8f", 0.25, 0.25, 0.25]], "relaxed_in": "r²SCAN", "starting_structure": "a calculated one from the Alexandria database"}, "ground_state": {"method": "r²SCAN", "program": "dft", "energy_above_hull_meV_per_atom": 35, "magnetic_order": "none"}, "notes_on_the_results": {"notes": ["By Löwdin's projections in the DFT code, Au's d orbitals hold 9.77 electrons, and dxy + dx²−y² − (dxz + dyz)/2 − dz² is +0.04, with z along the axis of Vzz. These counts move charge from anions to cations, so they compare only between sites with like neighbours, and to about 0.03 electron. A positive imbalance makes Vzz more positive, but uneven p orbitals, which aren't counted, often outweigh it.", "The gradient at Pt is what is left of large parts that cancel.", "The gradient at Au is less sure than the known error says. Those of linear gold(I) were 11 to 38% too small, and those of square-planar gold(III) up to 1.9 mm/s off, most of all where the measured one is near zero.", "At Mg and Pt, a coarser mesh of k-points may change the gradient by up to a quarter, or by 0.04 × 10²¹ V/m² where it is small.", "Where the asymmetry is near 1, Vzz's sign and axis say little."]}, "run_times": {"this_property": ["r²SCAN single point with electric field gradients (7 atoms, 15×15×15 k-mesh): 97 s on 4 vCPUs (Intel Xeon).", "r²SCAN single point with electric field gradients on a coarser k-mesh as a check (7 atoms, 1,600 k-points): 46 s on 4 vCPUs (Intel Xeon).", "r²SCAN single point (7 atoms, 9×9×9 k-mesh): 16 s on 4 vCPUs (AMD EPYC).", "Together these used 11 vCPU-minutes."]}}